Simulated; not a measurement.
{"formula": "Pb2As3O6Br", "space_group": "P2_1/m", "property": "a calculation that gave no result", "of": {"calculation": "band gap's change with temperature"}, "method": {"name": "the non-adiabatic theory of Allen, Heine and Cardona, with r²SCAN's electrons and harmonic phonons from displaced atoms in a supercell", "program": "VASP 6.6.1, and our DFT code for the ground state and the response to a field"}, "notes": ["The remaining notes are on the crystal's structure and ground state.", "The gap in r²SCAN is typically 20 to 30% too narrow, by our tests.", "With spin–orbit coupling a gap in r²SCAN is usually too narrow, so it needn't be nearer the real one than the gap without."], "structure": {"cell": {"a": 8.344, "b": 5.378, "c": 10.776, "beta": 107.48}, "sites": [["Pb", "2e", 0.0315, 0.25, 0.221], ["Pb", "2e", 0.157, 0.25, 0.6076], ["As", "2e", 0.6002, 0.25, 0.1845], ["As", "2e", 0.6037, 0.25, 0.8352], ["As", "2e", 0.7346, 0.25, 0.5831], ["O", "2e", 0.7655, 0.25, 0.7597], ["O", "2e", 0.7998, 0.25, 0.2977], ["O", "4f", 0.1185, 0.509, 0.4087], ["O", "4f", 0.4809, 0.0032, 0.7368], ["Br", "2e", 0.1919, 0.25, 0.9236]], "relaxed_in": "r²SCAN", "starting_structure": "a calculated one from the Materials Project"}, "ground_state": {"method": "r²SCAN", "program": "our DFT code", "energy_above_hull_meV_per_atom": 0, "magnetic_order": "none"}, "notes_on_the_results": {"notes": ["In r²SCAN a phonon branch is imaginary or nearly so between the wave vectors that were calculated. Either the crystal is close to a distortion or the interpolation fails, and harmonic averages can't be trusted. A second run, in a wider supercell, could outlast the 20 hours that a run is given here."]}, "run_times": {"this_calculation": ["Our DFT code, r²SCAN single point (24 atoms, 24 k-points): 16 s on 4 vCPUs (Intel Xeon).", "Our DFT code, r²SCAN single point, 7 runs (24 atoms, 96 k-points): 11 to 20 s each on 16 vCPUs (Intel Xeon), summing to 2.0 min.", "Our DFT code, r²SCAN DFPT permittivity and Born charges with their ground state (24 atoms, 24 k-points, further k-points of its own for the field's response): 40 s on 16 vCPUs (AMD EPYC).", "The learned potential PET-OMAD, relaxation, and quasi-harmonic phonons in supercells (24-atom unit cell): 3.1 min on 16 vCPUs (AMD EPYC).", "Our DFT code, r²SCAN single point with band energies, 7 runs (24 atoms, 24 k-points): from 11 s (bands at 59 k-points) to 34 s (bands at 36 k-points) on 16 vCPUs, summing to 2.6 min.", "The learned potential PET-MAD, relaxation, and quasi-harmonic phonons in supercells (24-atom unit cell): 3.6 min on 16 vCPUs (AMD EPYC)."]}}